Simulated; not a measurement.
{"formula": "Y2Mg2In", "space_group": "R-3m", "property": "orbital make-up of the electronic states", "method": {"name": "r²SCAN, with Löwdin's projections of the states", "program": "our DFT code", "known_error": "In our tests on 61 crystals, our DFT code and VASP agreed within 0.05 eV on a centre and 1 point on a share nine times in ten, but another choice of orbitals often changes a share by 10 to 60% of itself, and typically moves a centre by 0.1 eV, or by 0.3 for an early metal's d and 0.7 for a metal's p."}, "notes": ["Our DFT code projects the states on free atoms' orbitals, made orthogonal by Löwdin's method, and our own script averages over energy, so counts and shares are approximate.", "A shell's centre is the mean energy of the middle 80% of its filled states, over all its element's atoms, and its marks are the means around their 10% and 90% points. Its count includes its share of the bonds, so a formally empty shell has one too.", "Energies are from the Fermi level, and states are counted down to −17 eV. A shell may have gaps between its marks, so its centre is a mean and needn't be a level. Weight in a distant band can pull a mark far out, and the centre too.", "Densities of states are of both spins, and are converged to about 5%, except beside narrow peaks and in dips. Those at the Fermi level are averaged over about 0.1 eV, so beside a steep edge they take in its tail.", "The rest of the states lies in shells that aren't named, such as most elements' outer s, or in no orbital, as between the atoms. Most metals' empty p shells aren't projected on, so their neighbours' counts and shares take in part of that weight.", "The d shell of Y is wide enough to take in part of the neighbours' states, so its weight in the filled states and at the Fermi level can be too high.", "These states are calculated without spin–orbit coupling, which would split In 5p."], "structure": {"cell": {"a": 5.163, "c": 17.443}, "sites": [["Y", "6c", 0, 0, 0.3967], ["Mg", "6c", 0, 0, 0.1825], ["In", "3a", 0, 0, 0]], "relaxed_in": "r²SCAN", "starting_structure": "a calculated one from the Alexandria database"}, "values": {"filled_shells": {"Y 4d": {"electrons_per_atom": 2.2, "centre_eV": -1.18, "lower_mark_eV": -3.8, "upper_mark_eV": -0.1}, "In 5s": {"electrons_per_atom": 1.3, "centre_eV": -5.5, "lower_mark_eV": -6.5, "upper_mark_eV": -2.6}, "In 5p": {"electrons_per_atom": 2.9, "centre_eV": -1.72, "lower_mark_eV": -3.7, "upper_mark_eV": -0.4}}, "states_at_the_fermi_level_per_eV_per_atom": 0.93, "mean_states_per_eV_per_atom_in_ranges_from_the_fermi_level": {"−1.5 to 0 eV": 0.79, "−0.3 to 0 eV": 1.16, "0 to 0.3 eV": 0.72, "0 to 1.5 eV": 0.59}, "shares_at_the_fermi_level_percent": {"Y 4d": 67, "In 5p": 11, "In 5s": 1, "the rest": 21}, "states_at_the_fermi_level_per_eV_per_atom_of_its_element": {"Y 4d": 1.57, "In 5s": 0.027, "In 5p": 0.52}}, "ground_state": {"method": "r²SCAN", "program": "our DFT code", "energy_above_hull_meV_per_atom": 87, "magnetic_order": "none"}, "notes_on_the_results": {"notes": ["Within 1.5 eV of the Fermi level the density of states, per eV and atom and averaged over about 0.1 eV, is highest (1.22) at −0.15 eV. It stays above half of that from −1.38 to +0.28 eV. Within 1.5 eV of the Fermi level it is lowest (0.45) at +1.05 eV."]}, "run_times": {"this_property": ["Our DFT code, r²SCAN single point with density of states (5 atoms, 8×8×8 k-mesh, 15×15×15 k-mesh for the density of states): 14 s on 16 vCPUs (AMD EPYC)."]}}